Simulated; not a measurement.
{"formula": "YNb2Ni9", "space_group": "R-3m", "property": "relaxed structure and formation energy", "method": {"name": "r²SCAN", "program": "dft", "known_error": "On magnetic metals in our tests, it missed measured formation enthalpies by 0.08 eV per atom and volumes by 2% on average. Its competing phases and elements may have used any of our builds. Put on one zero, their energies agreed within 0.13 meV per atom in nine of ten, but about one magnetic run in fifty ended in another state."}, "notes": ["A learned potential took the relaxation's first steps, and DFT finished it. No distortion of lower symmetry was looked for, except any that an order of spins or orbitals brings, so the crystal may be unstable against one.", "The hull is built from a list of measured and predicted phases of these elements, in the same method. Most of those were relaxed by a learned potential and then loosely by DFT, which in a few left the potential's cell as it was.", "In our tests the cohesive energies of 22 transition metals missed by 0.4 eV per atom on average, and a compound carries its elements' errors in proportion.", "The states at the Fermi level are averaged over about 0.1 eV.", "A label such as Ni1 counts that element's sites, in the structure's order.", "Our list of phases has no other structure of this formula, so none was compared."], "caution": "Some of these results are doubtful; see the notes after them.", "values": {"formation_energy_eV_per_atom": -0.237, "energy_above_hull_meV_per_atom": 67, "cohesive_energy_eV_per_atom": 5.14, "band_gap_eV": 0.0, "states_at_fermi_level_per_eV_per_atom": 0.93, "unenhanced_sommerfeld_coefficient_mJ_per_K2_per_mol_of_atoms": 2.19, "density_g_per_cm3": 8.63, "volume_Å3_per_atom": 12.87, "magnetic_order": "ferromagnetic", "kind_of_order_is_decided_in_this_method": false, "net_moment_μB_per_formula_unit": 2.5, "dimensions_of_bonding": 3, "is_polar": false, "nearest_neighbours_Å": {"Ni–Ni": 2.35, "Nb–Ni": 2.73, "Y–Ni": 2.76}, "neighbours": {"Y": "18 Ni (6 at 2.76 and 12 at 3.12 Å) and 2 Nb at 3.34 Å", "Nb": "12 Ni (6 at 2.73, 3 at 2.81 and 3 at 2.82 Å), 3 Nb at 2.98 Å and 1 Y at 3.34 Å", "Ni1": "6 Ni at 2.35 Å and 6 Nb at 2.82 Å [icosahedron]", "Ni2": "9 Ni (3 at 2.44, 3 at 2.45 and 3 at 2.76 Å) and 3 Y at 2.76 Å", "Ni3": "7 Ni at 2.35 to 2.45 Å, 3 Nb (2 at 2.73 and 1 at 2.81 Å) and 2 Y at 3.12 Å [icosahedron]"}, "lowest_mixture_of_other_formulas": [{"formula": "NbNi3", "space_group": "Pmmn", "share_of_atoms": 0.667, "formation_energy_eV_per_atom": -0.281, "structure_is_from": "the Materials Project"}, {"formula": "YNi3", "space_group": "R-3m", "share_of_atoms": 0.333, "formation_energy_eV_per_atom": -0.349, "structure_is_from": "the Materials Project"}], "energy_above_that_mixture_meV_per_atom": 67}, "structure": {"cell": {"a": 4.779, "c": 23.432}, "sites": [["Y", "3a", 0, 0, 0], ["Nb", "6c", 0, 0, 0.1425], ["Ni", "3b", 0, 0, 0.5], ["Ni", "6c", 0, 0, 0.3336], ["Ni", "18h", 0.1645, 0.8355, 0.2474]], "relaxed_in": "r²SCAN", "before_relaxation": {"source": "a calculated one from the Alexandria database", "space_group": "R-3m", "cell": {"a": 4.829, "c": 23.615}, "sites": [["Y", "3a", 0, 0, 0], ["Nb", "6c", 0, 0, 0.142], ["Ni", "3b", 0, 0, 0.5], ["Ni", "6c", 0, 0, 0.3336], ["Ni", "18h", 0.1643, 0.8357, 0.2469]]}}, "notes_on_the_results": {"notes": ["Another state ties with parallel spins, which are shown by convention.", "The formation energy is relative to hcp Y (ferromagnetic in r²SCAN, unlike the real metal; the moments lower that metal by about 40 meV per Y atom), bcc Nb and ferromagnetic fcc Ni.", "The magnetic order is undecided, since the lowest states are too close to rank with confidence. DFT often gives a metal weak moments that the real one lacks, so this one's may not be real."]}, "run_times": {"relaxation_and_ground_state": ["The learned potential PET-OMat, first guess at the structure, which DFT may not use (12 atoms): 10 s on 4 vCPUs (Intel Xeon).", "r²SCAN single point, 9 runs (12 atoms): from 7 s (242 k-points, light settings) to 84 s (242 k-points, spin-polarised, light settings) on 4 vCPUs, summing to 5.4 min.", "r²SCAN single point, 4 runs (spin-polarised): from 14 s (12 atoms, 242 k-points, light settings) to 51 s (24 atoms, 392 k-points) on 16 vCPUs (AMD EPYC), summing to 93 s.", "r²SCAN relaxation, 2 runs (12 atoms, 256 k-points): 8 s (6 steps) and 13 s (spin-polarised, 5 steps) on 16 vCPUs (AMD EPYC).", "r²SCAN single point with band energies (12 atoms, 784 k-points, bands at 154 k-points, spin-polarised): 27 s on 16 vCPUs (AMD EPYC).", "Together these used 60 vCPU-minutes."]}}